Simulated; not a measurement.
{"formula": "TiNi4Pt3", "space_group": "I4/mmm", "property": "magnetic ordering temperature, exchange couplings and magnons", "method": {"name": "r²SCAN linear response, with a classical Monte Carlo", "program": "The DFT code and UppASD 6.0.2"}, "notes": ["The spins are turned slightly, with all the electrons free to relax, and the energy is mapped on E = −Σ J e·e over pairs of unit vectors, so a positive J favours parallel spins.", "The Curie–Weiss temperature is much rougher than an ordering temperature, and can have the wrong sign where couplings compete.", "A coupling's neighbours are the number of such pairs that an atom of its first site has, on average.", "The values leave out spin–orbit coupling."], "caution": "Some of these results are doubtful; see the notes after them.", "values": {"curie_temperature_K": 35, "mean_field_temperature_K": 47, "curie_weiss_temperature_K": -23, "model_keeps_the_order": true, "magnon_bandwidth_meV": 273, "mean_spins_with_what_they_induce_μB": {"Ti": 0.16, "Ni": 0.26}, "chief_couplings": [{"pair": "Ti–Ni", "distance_Å": 2.59, "neighbours": 8, "spins": "opposed", "J_meV": -1.83}, {"pair": "Ti–Ni", "distance_Å": 4.57, "neighbours": 16, "spins": "opposed", "J_meV": -0.47}, {"pair": "Ni–Ni", "distance_Å": 2.67, "neighbours": 4, "spins": "parallel", "J_meV": 0.08}, {"pair": "Ni–Ni", "distance_Å": 3.55, "neighbours": 1, "spins": "parallel", "J_meV": 2.1}, {"pair": "Ni–Ni", "distance_Å": 3.68, "neighbours": 1, "spins": "parallel", "J_meV": -0.33}, {"pair": "Ni–Ni", "distance_Å": 3.77, "neighbours": 2, "spins": "parallel", "J_meV": -0.3}, {"pair": "Ni–Ni", "distance_Å": 3.77, "neighbours": 2, "spins": "parallel", "J_meV": -0.13}, {"pair": "Ni–Ni", "distance_Å": 4.44, "neighbours": 4, "spins": "parallel", "J_meV": -0.4}, {"pair": "Ni–Ni", "distance_Å": 5.18, "neighbours": 2, "spins": "parallel", "J_meV": 0.67}, {"pair": "Ni–Ni", "distance_Å": 5.18, "neighbours": 2, "spins": "parallel", "J_meV": -0.13}, {"pair": "Ni–Ni", "distance_Å": 5.33, "neighbours": 4, "spins": "parallel", "J_meV": -0.19}, {"pair": "Ti–Ti", "distance_Å": 3.77, "neighbours": 4, "spins": "parallel", "J_meV": -0.44}]}, "structure": {"cell": {"a": 3.771, "c": 14.446}, "sites": [["Ti", "2a", 0, 0, 0], ["Ni", "8g", 0, 0.5, 0.1227], ["Pt", "2b", 0, 0, 0.5], ["Pt", "4e", 0, 0, 0.2535]], "relaxed_in": "r²SCAN", "starting_structure": "a calculated one from the Alexandria database"}, "ground_state": {"method": "r²SCAN", "program": "dft", "energy_above_hull_meV_per_atom": 87, "magnetic_order": "ferrimagnetic", "kind_of_order_is_decided_in_this_method": false}, "notes_on_the_results": {"notes": ["No d or f shell in it has a moment of over 0.25 μB, so the model takes the atoms with the largest moments for its spins. Such moments needn't act as rigid spins, so its temperatures may be far off.", "In this calculation it is a metal.", "All of one atom's couplings add up to: Ti +22.1, Ni +7.91 meV. In such a sum each counts as positive where it favours this order. The model fades them out between 12 and 24 Å, and each sum is of the faded ones, though the chief couplings are given whole. In the model, parallel spins lie 10 meV per spin above this order, with the structure held.", "In the model this order is stable against every small turn, so no spiral, canting or other order lies lower.", "Moments this small change their size as they turn, which the model leaves out, so the temperatures may be wrong by a factor of two or more. Couplings that oppose this order cancel 43% of those that favour it. The Monte Carlo's figure is sensitive to errors in that share. In a ferrimagnet the Curie–Weiss temperature describes only the susceptibility far above the transition, and says little about the transition itself.", "The magnons are from linear spin-wave theory without anisotropy, and the stiffness D of ħω = Dq² is 190 meV Å², the geometric mean of three principal values that run from 170 to 230. That is an exchange stiffness A of 0.67 pJ/m. But the long waves depend too much on distant couplings for that to be given as a value. The higher magnons would be broadened by the electrons' spin flips. The model holds these small moments at a fixed size, so its magnons may be far off.", "The response is on a k-mesh of 1,125 points, with a smearing of 0.1 eV.", "A metal's distant couplings converge slowly. In our test on 142 metals of up to 16 atoms, by the force theorem, a k-mesh 1.5 times as fine, with the couplings faded out by 36 Å, changed the mean-field temperature by a median 1%. It changed those stiffnesses and magnon speeds that we would give as values by a median 3%, and one in ten by over 14%, and it reversed the order's stability against small turns in 9 of the metals.", "The remaining notes are on the crystal's structure and ground state.", "The magnetic order is undecided, since the lowest states are too close to rank with confidence. DFT often gives a metal weak moments that the real one lacks, so this one's may not be real."]}, "run_times": {"this_property": ["r²SCAN single point (8 atoms, 147 k-points, spin-polarised, light settings): 7 s on 4 vCPUs (Intel Xeon).", "r²SCAN single point with exchange couplings (8 atoms, 1,125 k-points, spin-polarised): 21 min on 8 vCPUs (Intel Xeon).", "UppASD, classical Heisenberg Monte Carlo temperature scan with the model's ground state and spin waves (5 spins and 6,993 couplings per cell, supercells of some thousands of spins): 8.3 min on 4 vCPUs (AMD EPYC).", "Together these used 3.4 vCPU-hours."]}}